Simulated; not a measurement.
{"formula": "Na4AgF5", "space_group": "Immm", "property": "point defect", "of": {"defect": "interstitial F"}, "method": {"name": "r²SCAN supercell at one k-point, searched from several starting structures in PBEsol, corrected for its size, and set against HSE06's band edges", "program": "VASP 6.6.1, with our DFT code for the band edges and the permittivity, and pydefect 0.10.1 for the correction"}, "notes": ["Charges from +1 to −1 were calculated, in a supercell of 60 atoms whose images lie 9.8 Å apart. There, at one mean-value k-point, away from Γ, VASP relaxed ten defect structures with PBEsol, and then, with r²SCAN, the best at each charge that the defect held. A relaxation stops, often at its first step in the second functional, once it is predicted to gain under 4 meV more in the first or 8 meV in the second, and that gain is counted. One that runs out of steps may have up to 50 meV left. The size correction (after Kumagai and Oba) uses a static permittivity of 5.4 to 6.7 by axis.", "Only its likeliest places were calculated, so a lower one may have been missed. Only the nearest neighbours are listed, so longer bonds may be left out.", "The remaining notes are on the crystal's structure and ground state.", "r²SCAN puts Cu's and Ag's filled d levels too high, so such a compound's gap is typically 1 to 2 eV too narrow, and can close."], "caution": "Some of these results are doubtful; see the notes after them.", "structure": {"cell": {"a": 3.266, "b": 4.675, "c": 16.746}, "sites": [["Na", "4i", 0, 0, 0.2043], ["Na", "4i", 0, 0, 0.3977], ["Ag", "2a", 0, 0, 0], ["F", "2d", 0.5, 0, 0.5], ["F", "4j", 0.5, 0, 0.1116], ["F", "4j", 0.5, 0, 0.3012]], "relaxed_in": "r²SCAN", "starting_structure": "a calculated one, made by putting other elements into a structure from the Materials Project or the Crystallography Open Database and relaxing it with the learned potential PET-OMat"}, "values": {"stable_charges": null, "transition_levels": null, "formation_energy_with_fermi_level_at_valence_band_top_eV": null, "formation_energy_with_fermi_level_in_mid_gap_eV": null}, "ground_state": {"method": "r²SCAN", "program": "our DFT code", "energy_above_hull_meV_per_atom": 15, "magnetic_order": "none"}, "notes_on_the_results": {"notes": ["The band edges are HSE06's, by our DFT code, 3.7 eV apart. Aligned by the mean electrostatic potential, HSE06's valence-band top lies 1.03 eV below r²SCAN's, and its conduction-band bottom 0.46 eV above r²SCAN's, whose gap is 2.19 eV with the supercell's settings. Unless it is said below, a deep level stays put while those edges move, so its depth changes by that edge's shift.", "The defect's levels aren't settled, since at a charge of +1 a run didn't finish or didn't settle.", "The study goes on without counting those runs of the defect, so none of the numbers below is settled. As the Fermi level rises through the gap, the defect's charge goes from 0 to −1. (0/−1) lies 2.03 eV above the valence-band top and 1.65 eV below the conduction-band bottom: its hole traps itself on a single Ag (one with 4 F neighbours). That comes from the closed shell's own orbital, counted from the band edge, which avoids the self-interaction that spreads such a carrier. This level moves with that edge, so HSE06's shift is no part of its depth.", "At a charge of −1, it has 2 Na at 2.06 Å, 2 Ag at 2.20 Å and 2 F at 2.45 Å. At a charge of 0 the defect has the trapped hole. 76% of its orbital is on one Ag, with 7% on one F nearby. The Ag's 4 bonds to F, of 2.19 to 2.52 Å, shorten by between 0.04 and 0.28 Å.", "Formation energy, not settled: 0.41 eV with the Fermi level in mid-gap (0.41 eV at the valence-band top and −1.24 eV at the conduction-band bottom), under the conditions of growth that favour the defect most, with a chemical potential, counted from the element at 0 K, of −1.80 eV for F, in equilibrium with solid NaF from the Materials Project, solid NaAgF₂ (structure by analogy) and solid Na₂AgF₄ from the Materials Project. Under the conditions that favour it least, it costs 0.14 eV more. Where the energy is below zero, the defect would form until it had moved the Fermi level. These energies put the crystal 15 meV per atom above its competing phases of other formulas, which is within the functional's error, so it is taken as level with them, which narrows the chemical potentials' range or fixes them.", "At a charge of 0 the defect can capture an electron from the conduction-band bottom, which frees 1.65 eV. Its luminescence isn't settled, since its levels aren't, so these numbers are only for information. The atoms then move, by 3.8 amu^½ Å in mass-weighted distance, and give 1.72 eV to phonons, which is more than that, so it gives off no light. Of that relaxation, 0.64 eV is the correction for the cell's size, mostly for the ions' polarisation beyond it. The motion and its forces are only those within the cell. By the forces that set off that motion, the phonons' mean energy is 46 meV, and so the Huang–Rhys factor is 38. The two states' parabolas cross 0.00 eV up, which is the classical barrier to capture without light. Any error in HSE06's gap passes into these energies.", "At a charge of +1 at least one starting structure didn't settle, or rearranged the whole cell, and is left out."], "on_the_method": {"known_error": "This sort of defect wasn't checked systematically, but donors' levels deeper than 0.1 eV were 0.4 eV from measured ones on average, and anion vacancies' 0.6 eV; formation energies were 0.5 eV off for Schottky and Frenkel pairs, nearly all in halides, and a like calculation of neutral oxygen vacancies was 0.8 eV off."}}, "run_times": {"this_property": ["Our DFT code, r²SCAN single point (10 atoms, 80 k-points): 6 s on 4 vCPUs (Intel Xeon).", "Our DFT code, HSE06 single point with band energies (10 atoms, 100 k-points, bands at 1 k-point): 17 s on 16 vCPUs (AMD EPYC).", "Our DFT code, r²SCAN single point with band energies (10 atoms, 200 k-points, bands at 4 k-points): 12 s on 4 vCPUs (Intel Xeon).", "Our DFT code, r²SCAN DFPT Γ-point phonons, permittivity and Born charges with their ground state (10 atoms, 80 k-points, further k-points of its own for the field's response): 33 s on 16 vCPUs (Intel Xeon).", "pydefect, finite-size charge corrections, 17 runs: 2 to 4 s each on 4 vCPUs (AMD EPYC), summing to 40 s.", "Its runs, timed or not, include those on the perfect crystal, and any on an element, but not those behind its hull of competing phases."]}}